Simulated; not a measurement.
{"formula": "Rb3AcNp2S6", "space_group": "C2/m", "property": "magnetic ordering temperature, exchange couplings and magnons", "method": {"name": "r²SCAN+rVV10 fit to collinear orders' energies, with a classical Monte Carlo", "program": "The DFT code and UppASD 6.0.2", "known_error": "Our tests had too few crystals with such spins to give its error."}, "notes": ["These values belong to the calculated collinear order, which may well not be the real one, and another order would have others.", "The couplings are from the energies of collinear orders, with the relaxed crystal held. 16 runs were made, in cells of up to 24 atoms. The k-meshes have 30 to 63 points.", "The Curie–Weiss temperature is much rougher than an ordering temperature, and can have the wrong sign where couplings compete.", "With the same couplings, quantum spins S would have mean-field and Curie–Weiss temperatures (S + 1)/S times as large as these classical ones.", "The remaining notes are on the crystal's structure and ground state.", "A partly filled 5f shell has several states in r²SCAN, and a calculation can end in one that is up to 0.1 eV per atom above the lowest, with another gap and another ranking of the magnetic orders.", "The ground state's moments on neptunium are the spins alone, without the orbital moments that spin–orbit coupling brings. The real moments on neptunium, and their order, may be quite different, or they may vanish.", "r²SCAN puts the filled 5f levels of neptunium too high and the empty ones too low, so the real gap may be much wider than r²SCAN's.", "With spin–orbit coupling a gap in r²SCAN+rVV10 is usually too narrow, so it needn't be nearer the real one than the gap without.", "r²SCAN+rVV10 can choose the wrong magnetic order, or give one to a crystal that really has none."], "caution": "Some of these results are doubtful; see the notes after them.", "structure": {"cell": {"a": 7.385, "b": 12.791, "c": 7.992, "beta": 107.97}, "sites": [["Rb", "2a", 0, 0, 0], ["Rb", "4g", 0, 0.3353, 0], ["Ac", "2d", 0, 0.5, 0.5], ["Np", "4h", 0, 0.1668, 0.5], ["S", "4i", 0.2198, 0, 0.6996], ["S", "8j", 0.2402, 0.3266, 0.7001]], "relaxed_in": "r²SCAN+rVV10", "starting_structure": "a calculated one from the Alexandria database"}, "values": {"curie_temperature_K": null}, "ground_state": {"method": "r²SCAN+rVV10", "program": "dft", "energy_above_hull_meV_per_atom": 5, "magnetic_order": "ferromagnetic", "kind_of_order_is_decided_in_this_method": false}, "notes_on_the_results": {"notes": ["Because of the f moments of Np, none of the figures below is given as a value.", "They are fitted to E = −Σ J e·e over pairs of unit vectors, so a positive J favours parallel spins. There are 7 couplings, out to 8.5 Å, which take in those of longer bonds. Of the couplings, 2 are too small to tell from none, and taken as none. The fit has no separate term for one bond within that reach, at 8.53 Å, so its coupling is either missing or taken in by others. The fit misses the energies by 0.02 meV per spin, where those energies span 14 meV per spin. The spins are Np 4.0 μB, by the orders' net moments. Spin–orbit coupling is left out, and the functional describes the f moments of Np badly, so what follows may be far from the truth. One of the orders lies 0.47 meV per spin below the calculated order.", "The chief couplings in meV, each with the first atom's number of such neighbours: Np–Np +6.77 (1 at 4.26 Å), +1.14 (2 at 4.26 Å), +2.74 (4 at 7.38 Å), −0.08 (2 at 7.38 Å), −6.95 (1 at 8.52 Å).", "All of one atom's couplings add up to: Np +12.9 meV.", "Cooled in UppASD, the model ends in a spiral or canted state, 2.4 meV per spin below this order. That gain is 26.7% of the cooled state's energy. In that state the Np–Np pairs at 4.26 Å that are parallel in this order have a mean cosine of +0.43, and the Np–Np pairs at 8.52 Å that are parallel in this order have a mean cosine of −0.64.", "In a classical Monte Carlo (UppASD) the cooled state orders at 22 K, against 67 K in mean field. That state isn't the collinear order that was calculated. In one direction its order has next to no stiffness, since its layers or chains are hardly coupled or since couplings cancel, and a lone layer or chain of such spins never quite orders. So the Monte Carlo's figure is only an estimate: the temperature at which the order spreads across the finite sample that was simulated, or across one of its layers. Whether and where the real crystal orders would depend on its anisotropy and on quantum fluctuations, which are left out. The Curie–Weiss temperature is +50 K for these classical spins.", "The remaining notes are on the crystal's structure and ground state.", "The magnetic order is undecided, since the lowest states are too close to rank with confidence.", "The gap depends on the order: in r²SCAN+rVV10 and on the same k-points, another state, with opposed spins and no net moment, has a gap that is 0.13 eV wider."]}, "run_times": {"this_property": ["r²SCAN+rVV10 single point, 16 runs (spin-polarised): from 45 s (12 atoms, 63 k-points) to 11 min (24 atoms, 32 k-points) on 16 vCPUs, summing to 51 min.", "UppASD, classical Heisenberg Monte Carlo temperature scan with the model's ground state (2 spins and 10 couplings per cell, supercells of some thousands of spins): 1.8 min on 16 vCPUs (AMD EPYC).", "Together these used 14 vCPU-hours."]}}